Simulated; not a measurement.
{"formula": "Sr2CaAl2As4", "space_group": "C2/m", "property": "dielectric response", "method": {"name": "r²SCAN perturbation theory for the field, and r²SCAN+rVV10 finite displacements for the vibrations, at 0 K", "program": "dft", "known_error": "In our tests against measurements, in r²SCAN, electronic permittivities of main-group and closed-shell compounds were typically 4% too high (65 crystals), and static ones under 20 were 4% off (85, mostly measured at room temperature)."}, "notes": ["In our tests on crystals that have gaps under 1.5 eV and no Pb or Bi, the electronic permittivity was up to 40% off.", "The indices and the reflectance, at normal incidence, hold well below the gap and above the vibrations, and the polarisability is by Clausius and Mossotti's relation. A single permittivity is a mean over directions, and the single index and the reflectance follow from the mean electronic permittivity. The principal indices are listed lowest first, and the birefringence is their spread.", "Tensors have x along a and y in the plane of a and b, and a Born tensor is that of the atom at its site's listed position, with a row for each direction of the field. An element's sites are numbered in the structure's order.", "The listed frequencies are harmonic, at Γ and transverse, with each degenerate set given once. Stability away from Γ wasn't calculated."], "caution": "Some of these results are doubtful; see the notes after them.", "values": {"static_permittivity": 16.8, "electronic_permittivity": 9.0, "ionic_permittivity": 7.79, "refractive_index": 3.0, "principal_refractive_indices": [2.887, 2.988, 3.118], "birefringence": 0.23, "reflectance_below_the_gap": 0.25, "electronic_polarisability_Å3_per_formula_unit": 39.0, "static_permittivity_tensor": [[16.3, 0, 1.7], [0, 16.8, 0], [1.7, 0, 17.3]], "electronic_permittivity_tensor": [[8.63, 0, 0.57], [0, 8.93, 0], [0.57, 0, 9.42]], "born_charges_e": [{"site": "Sr", "mean": 2.7, "tensor": [[2.31, 0, 0.21], [0, 2.54, 0], [0.32, 0, 3.25]]}, {"site": "Ca", "mean": 2.08, "tensor": [[2.64, 0, -0.5], [0, 2.22, 0], [-0.98, 0, 1.39]]}, {"site": "Al", "mean": 2.0, "tensor": [[2.34, 0, 0.55], [0, 2.41, 0], [0.88, 0, 1.25]]}, {"site": "As1", "mean": -2.83, "tensor": [[-2.91, 0, 0.09], [0, -3.16, 0], [-0.18, 0, -2.4]]}, {"site": "As2", "mean": -2.91, "tensor": [[-3.06, 0, -0.6], [0, -2.89, 0], [-0.53, 0, -2.79]]}], "infrared_active_frequencies_cm-1": [83, 88, 104, 117, 132, 165, 181, 206, 224, 266, 295, 378], "permittivity_that_each_adds": [0.2, 0.93, 1.6, 0.29, 1.45, 0.9, 0.11, 0.79, 0.37, 0.6, 0.3, 0.25], "other_optical_frequencies_cm-1": [74, 89, 102, 110, 120, 132, 138, 172, 193, 235, 276, 391], "highest_polar_longitudinal_frequency_cm-1": 395}, "structure": {"cell": {"a": 15.612, "b": 4.059, "c": 7.527, "beta": 109.82}, "sites": [["Sr", "4i", 0.1222, 0, 0.5422], ["Ca", "2a", 0, 0, 0], ["Al", "4i", 0.3291, 0, 0.0195], ["As", "4i", 0.2133, 0, 0.1954], ["As", "4i", 0.4751, 0, 0.2601]], "relaxed_in": "r²SCAN+rVV10", "starting_structure": "a calculated one from the Alexandria database"}, "ground_state": {"method": "r²SCAN+rVV10", "program": "dft", "energy_above_hull_meV_per_atom": 42, "magnetic_order": "none"}, "notes_on_the_results": {"notes": ["The least direct gap is only 0.61 eV in r²SCAN+rVV10, whose gaps are usually too narrow, so the electronic permittivity and the figures that grow with it may be too large. In our tests r²SCAN's ε∞ was 7% above measurement in GaAs, but 29% in Cu₂O, whose band edge has d states.", "Of the 7.79 that the ions add to the mean permittivity, 1.60 comes from the vibration at 104 cm⁻¹ (kinetic energy 51% Sr and 42% As), 1.45 from that at 132 cm⁻¹ (56% Sr and 41% As) and 0.93 from that at 88 cm⁻¹ (48% Sr, 41% As and 10% Al). The lowest vibration that adds 0.1 or more is at 83 cm⁻¹ (50% As, 27% Sr, 12% Al and 11% Ca), and adds 0.20. The polar vibrations' mean frequency, weighted by what each adds and taken over inverse squares, is 127 cm⁻¹.", "The lowest optical vibration's kinetic energy is 98% Sr, and the highest one's 86% Al and 14% As.", "The structure's symmetry forbids piezoelectricity.", "The remaining notes are on the crystal's structure and ground state.", "At its size, the gap in r²SCAN+rVV10 is typically 20 to 40% too narrow, by our tests, and can be under half the real one."]}, "run_times": {"this_property": ["r²SCAN+rVV10 finite-difference Γ-point phonons with their ground state (9 atoms, 200 k-points): 2.5 min on 16 vCPUs (Intel Xeon).", "r²SCAN DFPT permittivity and Born charges with their ground state (9 atoms, 200 k-points, further k-points of its own for the field's response): 2.9 min on 16 vCPUs (Intel Xeon).", "Together these used 87 vCPU-minutes."]}}